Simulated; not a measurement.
{"material": "amorphous SiO₂/largely crystalline HfO₂ with an oxide layer of Sn", "family": "dipole layers between amorphous silica and largely crystalline hafnia", "design": {"dopant": "Sn", "codopant": null, "share": 50}, "added_cations_1e14_per_cm2": {"Sn": 7.26}, "method": "Learned potentials made this structure. NEP89 quenched the two films, and PET-MAD relaxed them, and then, with every mass set to 25 u, melted the middle of the stack at 5000 K, held it at 3200 K for 4.5 ps, cooled it to 1400 K in 9 ps and then to 100 K, and relaxed it. r²SCAN at 500 eV (PAW, Γ point, dipole correction) then relaxed it for up to 12 steps, towards 0.12 eV/Å. Atoms tagged 0 stayed where the potentials put them, and those tagged 2 moved as one body. The undoped stacks' and crystalline oxides' values were calculated beforehand in the DFT code, with the same PAW files. A threshold shift is the vacuum step of a blank, which is the same stack with a layer of HfO₂, less this stack's.", "check_against_measurements": "This method missed its check: for six elements, differences between mean shifts were 0.32 V off, where 0.25 was allowed and predicting no change gives 0.44. That supports a large change's direction, and not its size. The other quantities are unchecked. No measured shift was compared for Sn.", "limits": "There is no silicon channel, gate metal or fixed charge, and the layer was put at the interface by hand. The potentials have no explicit long-range electrostatics. PET-MAD's energies favour large dipoles more than r²SCAN's do, so it probably exaggerates differences between layers. The slab's free faces can set its gap. The melt's height is fixed by an assumed volume for each oxide, which the added thickness mostly repeats.", "note": "This is one small glass. Its step scatters from glass to glass by 0.6 to 1.2 V, depending on the layer, so only the mean of many is a prediction. A state's shares are as the DFT code divides it among the atoms, and another division would give other shares.", "zero_of_the_shifts": "The blank only adds HfO₂ to HfO₂, which should shift nothing, yet its vacuum step lies 0.26 ± 0.05 V from that of the stack with no layer, for an unknown cause. So the zero of these shifts is unsure by about that much, and those from the blank were mostly more negative than the measured ones. This layer's mean shift is negative from the blank and positive from the stack with no layer, so the calculation doesn't show which way it moves a threshold.", "threshold_shift_of_all_cells_V": {"mean": -0.005, "standard_error": 0.066, "cells": 121, "mean_from_the_stack_with_no_layer": 0.246}, "r2SCAN": {"vacuum_step_hafnia_less_silica_eV": -1.088, "slab_gap_eV": 2.914, "highest_filled_state_shares": {"O": 0.96, "Si": 0.01, "Hf": 0.01, "Sn": 0.02}, "lowest_empty_state_shares": {"O": 0.57, "Si": 0.02, "Hf": 0.06, "Sn": 0.35}, "threshold_shift_V": -0.202, "largest_force_left_eV_per_angstrom": 0.119, "dopants": {"Sn": {"effective_coordination_number": 5.18, "oxygen_bond_angstrom": 2.04, "share_of_its_oxygens_on_Si": 0.33, "share_of_its_oxygens_on_Hf": 0.55}}, "Si_O_Si_bridges": 41, "oxygens_on_one_Si": 13, "O_O_bonds": 0}, "structure_from_the_learned_potentials": {"cell_angstrom": [10.5, 10.5, 29.0], "elements": "O O O Si O Si Si Si Si O O O Si O O Si O O Si O Si O O Si O Si O Si O Si O O O O O Si O O Si O Si O O O O O O Si O O O O O O O Si O Si Si Si Si O Si O O O O O Si O O O O Hf O Hf Hf O O O O O O O O O Hf Hf O O O Hf O Hf O O O O Hf O Hf O O O Hf O Hf Hf O O O O Hf Hf Hf O Hf Hf O Hf O O O Hf Hf Hf O O O Hf O Hf O O O O O O O O Hf O O O Sn O Sn O O Sn O Sn Sn O O O O O O O O Sn Sn O O O O Sn", "tags": "101001111001011111000011000010001111110101010010000100011110101101010100221221221222211121211122222122112111212212211112111122121221112121111222111111111111111111111111", "positions_angstrom": [[3.015, 6.206, 14.045], [8.64, 5.703, 7.399], [2.137, 9.764, 8.972], [5.654, 4.928, 6.589], [6.681, 10.021, 8.699], [5.333, 0.322, 8.434], [10.113, 7.317, 15.919], [4.009, 7.459, 14.271], [1.254, 4.628, 8.975], [6.353, 4.644, 8.036], [8.553, 8.902, 7.281], [10.063, 8.004, 14.452], [1.719, 0.686, 8.38], [3.642, 4.69, 11.734], [8.23, 6.242, 11.646], [10.198, 0.561, 10.352], [4.515, 0.928, 9.697], [1.252, 4.724, 13.072], [2.967, 1.622, 5.811], [2.766, 3.223, 5.5], [8.082, 9.222, 8.778], [2.188, 3.916, 7.869], [7.959, 7.905, 9.672], [2.826, 4.866, 13.194], [8.873, 7.211, 5.252], [7.969, 4.474, 8.246], [9.904, 9.843, 5.24], [2.728, 4.519, 6.454], [8.814, 3.932, 12.457], [0.227, 0.651, 5.781], [0.451, 7.987, 6.622], [4.494, 1.259, 5.318], [4.905, 2.171, 11.923], [9.134, 10.325, 9.385], [8.181, 4.381, 9.836], [3.365, 8.773, 8.701], [0.967, 1.411, 9.605], [6.05, 7.502, 11.452], [8.563, 2.838, 5.858], [3.094, 0.154, 11.881], [8.208, 5.837, 5.828], [9.661, 1.71, 11.339], [2.876, 1.287, 7.405], [5.492, 10.014, 11.587], [8.455, 3.114, 7.472], [5.592, 3.574, 5.724], [2.599, 3.957, 16.051], [9.53, 8.482, 6.068], [0.432, 0.506, 7.397], [6.58, 5.996, 5.781], [1.726, 0.815, 5.119], [3.969, 8.29, 10.124], [4.114, 5.325, 6.715], [0.811, 6.047, 8.408], [7.326, 1.817, 5.443], [7.647, 7.682, 11.268], [3.442, 8.324, 15.545], [4.466, 0.744, 11.322], [4.82, 8.525, 11.519], [1.43, 6.865, 7.156], [4.881, 3.733, 12.269], [1.761, 5.754, 6.005], [7.855, 4.693, 11.44], [0.759, 4.115, 10.32], [8.563, 4.352, 5.172], [3.955, 8.262, 12.858], [5.712, 1.647, 7.556], [4.432, 9.605, 7.797], [5.797, 2.002, 5.986], [0.385, 9.88, 11.241], [2.737, 7.598, 7.786], [9.898, 2.016, 5.477], [8.265, 3.007, 22.068], [9.739, 10.006, 23.452], [4.656, 1.089, 15.968], [9.74, 3.006, 23.452], [1.901, 8.256, 22.349], [6.169, 8.388, 16.823], [0.534, 4.754, 23.82], [3.014, 6.506, 22.065], [9.766, 1.418, 19.778], [5.735, 6.508, 21.871], [8.593, 1.257, 23.881], [3.342, 4.756, 23.879], [8.263, 6.509, 22.069], [5.508, 6.907, 14.532], [5.583, 3.034, 19.717], [2.665, 8.456, 17.372], [0.534, 8.257, 23.823], [4.292, 2.852, 17.949], [5.734, 10.006, 21.871], [5.304, 9.932, 19.819], [4.38, 4.74, 19.706], [0.477, 6.298, 19.673], [0.488, 3.005, 21.864], [5.783, 1.256, 23.828], [3.017, 3.006, 22.064], [8.594, 8.258, 23.881], [4.488, 3.005, 23.455], [4.382, 1.299, 19.972], [7.152, 1.257, 22.356], [3.341, 1.257, 23.878], [3.484, 6.799, 18.262], [4.246, 8.314, 20.277], [7.153, 4.757, 22.355], [8.574, 7.647, 16.493], [5.162, 6.646, 19.85], [0.413, 10.086, 19.665], [0.485, 10.005, 21.866], [6.876, 4.708, 20.264], [0.486, 6.507, 21.866], [8.595, 4.759, 23.88], [6.316, 6.378, 16.253], [7.15, 8.258, 22.358], [1.904, 4.755, 22.349], [1.741, 2.859, 18.179], [3.124, 4.737, 18.042], [2.996, 1.223, 18.502], [9.125, 6.769, 18.965], [4.485, 10.006, 23.456], [1.198, 8.213, 20.015], [7.788, 4.998, 16.645], [1.754, 4.726, 20.258], [8.164, 3.059, 15.992], [1.902, 1.257, 22.349], [9.739, 6.507, 23.452], [9.125, 9.729, 18.768], [5.783, 4.756, 23.825], [0.797, 7.92, 16.884], [4.486, 6.505, 23.455], [5.738, 3.005, 21.87], [8.126, 1.181, 18.649], [6.554, 6.465, 18.355], [9.682, 4.636, 20.044], [3.341, 8.256, 23.877], [7.934, 1.13, 16.586], [0.534, 1.257, 23.82], [6.909, 1.296, 20.264], [10.306, 5.754, 15.646], [1.744, 1.209, 20.194], [0.426, 3.085, 19.697], [3.013, 10.007, 22.065], [8.262, 10.007, 22.068], [5.782, 8.256, 23.83], [4.622, 3.15, 15.784], [6.627, 10.293, 18.253], [0.588, 4.101, 16.336], [6.468, 3.167, 15.036], [1.541, 10.267, 18.023], [7.826, 8.243, 18.303], [4.823, 5.052, 16.658], [8.896, 9.442, 13.857], [8.167, 4.902, 18.689], [1.638, 2.228, 12.83], [8.302, 8.873, 12.092], [7.109, 3.023, 18.315], [6.301, 4.36, 11.855], [4.116, 3.818, 13.811], [3.979, 9.909, 18.171], [9.604, 3.386, 17.772], [10.374, 0.236, 14.018], [1.31, 0.33, 12.681], [6.234, 10.365, 16.183], [9.917, 3.076, 15.082], [6.816, 8.339, 20.117], [1.153, 5.385, 17.945], [7.12, 9.956, 14.479], [0.128, 3.298, 12.209]]}, "structure_after_r2SCAN": {"cell_angstrom": [10.5, 10.5, 29.0], "elements": "O O O Si O Si Si Si Si O O O Si O O Si O O Si O Si O O Si O Si O Si O Si O O O O O Si O O Si O Si O O O O O O Si O O O O O O O Si O Si Si Si Si O Si O O O O O Si O O O O Hf O Hf Hf O O O O O O O O O Hf Hf O O O Hf O Hf O O O O Hf O Hf O O O Hf O Hf Hf O O O O Hf Hf Hf O Hf Hf O Hf O O O Hf Hf Hf O O O Hf O Hf O O O O O O O O Hf O O O Sn O Sn O O Sn O Sn Sn O O O O O O O O Sn Sn O O O O Sn", "tags": "101001111001011111000011000010001111110101010010000100011110101101010100221221221222211121211122222122112111212212211112111122121221112121111222111111111111111111111111", "positions_angstrom": [[3.328, 6.073, 13.908], [8.64, 5.703, 7.399], [2.196, 9.776, 8.961], [5.654, 4.928, 6.589], [6.681, 10.021, 8.699], [5.335, 0.296, 8.376], [10.532, 7.147, 15.519], [4.333, 7.322, 14.058], [1.262, 4.627, 8.999], [6.353, 4.644, 8.036], [8.553, 8.902, 7.281], [10.488, 7.776, 14.022], [1.719, 0.686, 8.38], [3.808, 4.567, 11.555], [8.424, 6.205, 11.596], [10.236, 0.509, 10.404], [4.494, 0.843, 9.645], [1.506, 4.603, 13.074], [2.967, 1.622, 5.811], [2.766, 3.223, 5.5], [8.082, 9.222, 8.778], [2.188, 3.916, 7.869], [8.021, 7.841, 9.568], [3.076, 4.748, 13.053], [8.873, 7.211, 5.252], [7.969, 4.474, 8.246], [9.904, 9.843, 5.24], [2.728, 4.519, 6.454], [8.926, 3.896, 12.444], [0.227, 0.651, 5.781], [0.451, 7.987, 6.622], [4.494, 1.259, 5.318], [5.193, 2.081, 11.752], [9.132, 10.302, 9.449], [8.298, 4.346, 9.799], [3.407, 8.78, 8.635], [0.955, 1.379, 9.614], [6.199, 7.404, 11.318], [8.563, 2.838, 5.858], [3.352, 0.04, 11.948], [8.208, 5.837, 5.828], [9.767, 1.592, 11.499], [2.876, 1.287, 7.405], [5.69, 9.927, 11.432], [8.455, 3.114, 7.472], [5.592, 3.574, 5.724], [2.983, 3.744, 15.752], [9.53, 8.482, 6.068], [0.432, 0.506, 7.397], [6.58, 5.996, 5.781], [1.726, 0.815, 5.119], [4.095, 8.265, 10.003], [4.114, 5.325, 6.715], [0.811, 6.047, 8.408], [7.326, 1.817, 5.443], [7.794, 7.607, 11.164], [3.876, 8.191, 15.356], [4.646, 0.654, 11.252], [4.991, 8.45, 11.362], [1.43, 6.865, 7.156], [5.082, 3.642, 12.063], [1.761, 5.754, 6.005], [8.025, 4.667, 11.39], [0.818, 4.1, 10.357], [8.563, 4.352, 5.172], [4.132, 8.153, 12.69], [5.712, 1.647, 7.556], [4.45, 9.602, 7.689], [5.797, 2.002, 5.986], [0.509, 9.818, 11.223], [2.737, 7.598, 7.786], [9.898, 2.016, 5.477], [8.774, 2.811, 21.672], [10.248, 9.81, 23.057], [4.97, 0.91, 15.692], [10.25, 2.81, 23.057], [2.411, 8.06, 21.954], [6.568, 8.179, 16.533], [1.044, 4.558, 23.424], [3.524, 6.31, 21.669], [10.233, 1.236, 19.352], [6.245, 6.312, 21.475], [9.103, 1.061, 23.485], [3.852, 4.56, 23.483], [8.772, 6.313, 21.673], [5.845, 6.765, 14.215], [6.068, 2.842, 19.345], [3.033, 8.265, 17.138], [1.043, 8.061, 23.428], [4.755, 2.683, 17.607], [6.244, 9.81, 21.476], [5.765, 9.734, 19.459], [4.857, 4.53, 19.376], [0.922, 6.108, 19.264], [0.997, 2.809, 21.469], [6.292, 1.06, 23.432], [3.526, 2.81, 21.669], [9.103, 8.062, 23.486], [4.998, 2.809, 23.059], [4.864, 1.108, 19.598], [7.661, 1.061, 21.961], [3.85, 1.061, 23.482], [3.889, 6.586, 17.986], [4.725, 8.117, 19.94], [7.663, 4.561, 21.959], [8.999, 7.559, 16.064], [5.616, 6.441, 19.481], [0.856, 9.913, 19.278], [0.995, 9.809, 21.47], [7.378, 4.504, 19.875], [0.995, 6.311, 21.47], [9.104, 4.563, 23.484], [6.69, 6.195, 15.898], [7.659, 8.062, 21.962], [2.413, 4.559, 21.954], [2.21, 2.647, 17.851], [3.534, 4.546, 17.756], [3.481, 1.026, 18.119], [9.584, 6.57, 18.525], [4.995, 9.81, 23.06], [1.672, 8.027, 19.532], [8.178, 4.812, 16.223], [2.233, 4.549, 19.844], [8.531, 2.89, 15.538], [2.412, 1.061, 21.953], [10.248, 6.311, 23.057], [9.566, 9.542, 18.374], [6.292, 4.56, 23.429], [1.212, 7.726, 16.493], [4.996, 6.309, 23.059], [6.247, 2.809, 21.475], [8.592, 1.004, 18.224], [7.018, 6.239, 17.99], [10.142, 4.426, 19.6], [3.85, 8.06, 23.481], [8.32, 0.982, 16.172], [1.043, 1.061, 23.425], [7.418, 1.125, 19.867], [10.624, 5.568, 15.328], [2.22, 0.997, 19.818], [0.9, 2.879, 19.328], [3.523, 9.811, 21.67], [8.772, 9.811, 21.673], [6.291, 8.06, 23.434], [4.98, 2.974, 15.49], [7.065, 10.144, 17.881], [0.991, 3.943, 15.929], [6.787, 2.959, 14.686], [1.975, 10.105, 17.644], [8.277, 8.047, 17.906], [5.216, 4.883, 16.329], [9.254, 9.246, 13.659], [8.615, 4.713, 18.261], [1.868, 2.126, 12.687], [8.481, 8.813, 11.93], [7.567, 2.849, 17.905], [6.462, 4.36, 11.729], [4.38, 3.695, 13.602], [4.425, 9.694, 17.84], [10.049, 3.171, 17.275], [10.731, 0.001, 14.053], [1.538, 0.237, 12.612], [6.55, 10.174, 15.885], [10.309, 2.935, 14.57], [7.291, 8.145, 19.716], [1.572, 5.193, 17.552], [7.448, 9.741, 14.218], [0.246, 3.19, 12.381]]}, "run_times": ["melt and quench of 2 cells with the learned potential PET-MAD, 64 runs (168 atoms): 2,210 to 6,397 s each on 4 vCPUs (AMD EPYC, Intel Xeon).", "r²SCAN relaxation, 126 runs (168 atoms): 108 to 1,826 s each on 16 vCPUs (AMD EPYC, Intel Xeon).", "HSE06 single point, 4 runs (168 atoms): 455 to 894 s each on 16 vCPUs (AMD EPYC, Intel Xeon)."]}